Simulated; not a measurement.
{"formula": "Nb7Mn6", "space_group": "R-3m", "property": "magnetic moments under pressure", "method": {"name": "r²SCAN, from cells of slightly less and more volume with the shape and atoms relaxed, at 0 K", "program": "dft", "known_error": "In our tests of r²SCAN on three strongly magnetic metals, the net moment's fall with pressure was within 12% of the measured one in two of them, but three times too small in YFe₂, and in 29 crystals whose d ln m/d ln V was 1 or more, another meta-GGA found no magnetic order in half, and typically differed by a factor of two in the rest."}, "notes": ["r²SCAN can give V, Cr or Mn moments that are too large, or that the real metal lacks, and may then make it far too soft. In one test, on ten metals in which a third or more of the atoms were of those elements and had at least 1 μB, three bulk moduli were 24 to 43% below the measured ones, and the rest within 18%.", "The remaining notes are on the crystal's structure and ground state.", "r²SCAN can give a metal moments that are too large, or that the real one lacks, and can choose the wrong order."], "caution": "The crystal's structure or ground state is in some doubt; see the notes after the results.", "structure": {"cell": {"a": 5.076, "c": 27.417}, "sites": [["Nb", "3a", 0, 0, 0], ["Nb", "6c", 0, 0, 0.1632], ["Nb", "6c", 0, 0, 0.3528], ["Nb", "6c", 0, 0, 0.4542], ["Mn", "18h", 0.162, 0.838, 0.7437]], "relaxed_in": "r²SCAN", "starting_structure": "a guess, made by putting other elements into another crystal's structure, and relaxing or resizing it with learned potentials"}, "values": {"log_moment_slope_with_log_volume": 2.01, "hydrostatic_bulk_modulus_GPa": 133}, "ground_state": {"method": "r²SCAN", "program": "dft", "energy_above_hull_meV_per_atom": 27, "magnetic_order": "antiferromagnetic"}, "notes_on_the_results": {"notes": ["With 2% less and more volume (steps of 0.02 in ln V), and the shape and atoms relaxed, in the same magnetic order, the pressure changes by +2.79 and −2.54 GPa, which is a bulk modulus of 133 GPa. Each 1% of volume changes a by 0.32% and c by 0.35%.", "The integral of the spin density's size, which is 1.61 μB per atom, changes by −4.10% when squeezed and by +3.95% when stretched, so d ln m/d ln V is 2.01.", "The remaining notes are on the crystal's structure and ground state.", "In its magnetic order, a distortion strains the crystal by up to 1.1% and shifts atoms by up to 0.04 Å, which is averaged out in the structure that is given."]}, "run_times": {"this_property": ["r²SCAN relaxation in a fixed cell, 7 runs (26 atoms, 240 k-points, spin-polarised): from 2.0 min (3 steps) to 5.6 min (5 steps) on 16 vCPUs (Intel Xeon), summing to 27 min."]}}